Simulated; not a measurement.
{"series": "A dangling bond takes a halogen from a molecule (the surface: Si(100)-(2×1), with one F on each dimer atom; the site: 1; the atom's end groups: none; the atom's bonds to the solid: 3)", "what_changes": "the etchant", "about": "These values are gathered from the members' own records, and the series may have further members that aren't given here. A pair of members is compared in the methods that have both. The methods disagree on it if two put it in opposite orders, each by more than any stated margin, and it's otherwise too close to tell if one is within that margin. Signs are counted likewise. A percentage is null where the mean size is within the margin. Agreement between methods doesn't show that they're right.", "quantities": [{"quantity": "the barrier from the lowest earlier minimum on the surface to the saddle, in eV", "methods_and_checks": [{"for": ["BCl₃", "Cl₂", "HF"], "about": "Plane-wave PAW DFT on slabs in the DFT code, with no zero-point terms. A learned potential proposed the structures, r²SCAN+rVV10 converged them, and any other method is a single point on those. For five abstractions of H from silanes and germane by H or Br atoms in the gas, whose measured activation energies are 0.03 to 0.22 eV, r²SCAN+rVV10 and HSE06-D3(BJ) gave no barrier, and CCSD(T) on r²SCAN+rVV10's paths was 67% too low, so all missed our mark. RPBE has no dispersion term, so can put a state that dispersion binds, as it does a large adsorbed molecule, far too high. The methods' agreement is therefore also counted without it."}, {"for": ["CCl₄", "CF₄", "CHF₃", "CH₃F", "COF₂", "ClF₃", "C₂F₆", "F₂", "HBr", "IF₅", "PF₅", "SF₆"], "about": "Plane-wave PAW DFT on slabs in the DFT code, with no zero-point terms. A learned potential proposed the structures, r²SCAN+rVV10 converged them, and any other method is a single point on those. For five abstractions of H from silanes and germane by H or Br atoms in the gas, whose measured activation energies are 0.03 to 0.22 eV, r²SCAN+rVV10 and HSE06-D3(BJ) gave no barrier, and CCSD(T) on r²SCAN+rVV10's paths was 67% too low, so all missed our mark. RPBE has no dispersion term, so can put a state that dispersion binds, as it does a large adsorbed molecule, far too high. The methods' agreement is therefore also counted without it. A value “on a cluster” is a hybrid's on the slab, corrected to the named method on a cluster that is cut from it, and so isn't independent of that hybrid's."}], "members": [{"member": "BCl₃", "note": "No path was found."}, {"member": "CCl₄", "note": "A path with no barrier was found."}, {"member": "CF₄", "note": "Its own record lists a doubt.", "r²SCAN+rVV10": 1.2, "HSE06-D3(BJ)": 1.44, "rev-vdW-DF2": 0.97, "RPBE": 0.99, "ωB97M-V on a cluster": 1.54}, {"member": "CHF₃", "note": "Its own record lists a doubt. One of its states has partly filled levels, and so no true spin state.", "r²SCAN+rVV10": 0.96, "HSE06-D3(BJ)": 1.16, "rev-vdW-DF2": 0.77, "RPBE": 0.94}, {"member": "CH₃F", "note": "Its own record lists a doubt. One of its states has partly filled levels, and so no true spin state.", "r²SCAN+rVV10": 0.67, "HSE06-D3(BJ)": 0.83, "rev-vdW-DF2": 0.5, "RPBE": 0.57}, {"member": "COF₂", "note": "Its own record lists a doubt.", "r²SCAN+rVV10": 1.25, "HSE06-D3(BJ)": 1.54, "rev-vdW-DF2": 1.04, "RPBE": 1.11, "ωB97M-V on a cluster": 1.61}, {"member": "ClF₃", "note": "A path with no barrier was found."}, {"member": "Cl₂", "note": "A path with no barrier was found."}, {"member": "C₂F₆", "note": "Its own record lists a doubt.", "r²SCAN+rVV10": 1.07, "HSE06-D3(BJ)": 1.3, "rev-vdW-DF2": 0.86, "RPBE": 0.95, "ωB97M-V on a cluster": 1.4}, {"member": "F₂", "note": "A path with no barrier was found."}, {"member": "HBr", "note": "Its own record lists a doubt.", "r²SCAN+rVV10": 0.63, "CCSD(T) on a cluster": 0.83, "HSE06-D3(BJ)": 0.72, "rev-vdW-DF2": 0.68, "RPBE": 0.61, "ωB97M-V on a cluster": 0.84}, {"member": "HF", "note": "No path was found."}, {"member": "IF₅", "note": "Its own record lists a doubt.", "r²SCAN+rVV10": 0.29, "HSE06-D3(BJ)": 0.39, "rev-vdW-DF2": 0.11, "RPBE": 0.17, "ωB97M-V on a cluster": 0.52}, {"member": "PF₅", "note": "Its own record lists a doubt. One of its states has partly filled levels, and so no true spin state.", "r²SCAN+rVV10": 0.66, "HSE06-D3(BJ)": 0.78, "rev-vdW-DF2": 0.57, "RPBE": 0.83}, {"member": "SF₆", "note": "Its own record lists a doubt.", "r²SCAN+rVV10": 0.54, "CCSD(T) on a cluster": 1.02, "HSE06-D3(BJ)": 0.7, "rev-vdW-DF2": 0.23, "RPBE": 0.13, "ωB97M-V on a cluster": 0.82}], "agreement": {"margin": 0.03, "all methods but RPBE and ωB97M-V on a cluster and CCSD(T) on a cluster": {"on_each_member's_sign": {"agree": 9, "disagree": 0}, "on_each_pair's_order": {"agree": 32, "disagree": 3, "too_close_to_tell": 1}}, "all methods": {"on_each_member's_sign": {"agree": 9, "disagree": 0}, "on_each_pair's_order": {"agree": 30, "disagree": 5, "too_close_to_tell": 1}}, "HSE06-D3(BJ) against r²SCAN+rVV10": {"on_each_member's_sign": {"agree": 9, "disagree": 0}, "on_each_pair's_order": {"agree": 33, "disagree": 0, "too_close_to_tell": 3}, "mean_difference": 0.177, "mean_absolute_difference_as_percent_of_the_mean_size": 21.9, "mean_absolute_difference_in_changes_between_members_as_percent_of_their_mean_size": 21.1}, "rev-vdW-DF2 against r²SCAN+rVV10": {"on_each_member's_sign": {"agree": 9, "disagree": 0}, "on_each_pair's_order": {"agree": 33, "disagree": 1, "too_close_to_tell": 2}, "mean_difference": -0.171, "mean_absolute_difference_as_percent_of_the_mean_size": 22.6, "mean_absolute_difference_in_changes_between_members_as_percent_of_their_mean_size": 28.1}, "RPBE against r²SCAN+rVV10": {"on_each_member's_sign": {"agree": 9, "disagree": 0}, "on_each_pair's_order": {"agree": 31, "disagree": 2, "too_close_to_tell": 3}, "mean_difference": -0.108, "mean_absolute_difference_as_percent_of_the_mean_size": 18.0, "mean_absolute_difference_in_changes_between_members_as_percent_of_their_mean_size": 45.0}, "ωB97M-V on a cluster against r²SCAN+rVV10": {"on_each_member's_sign": {"agree": 6, "disagree": 0}, "on_each_pair's_order": {"agree": 14, "disagree": 0, "too_close_to_tell": 1}, "mean_difference": 0.292, "mean_absolute_difference_as_percent_of_the_mean_size": 35.1, "mean_absolute_difference_in_changes_between_members_as_percent_of_their_mean_size": 15.7}, "CCSD(T) on a cluster against r²SCAN+rVV10": {"on_each_member's_sign": {"agree": 2, "disagree": 0}, "on_each_pair's_order": {"agree": 0, "disagree": 1}, "mean_difference": 0.34, "mean_absolute_difference_as_percent_of_the_mean_size": 58.1, "mean_absolute_difference_in_changes_between_members_as_percent_of_their_mean_size": 311.1}}}, {"quantity": "the largest rise on the whole way from the reactants to the products, any desorption included, in eV"}, {"quantity": "the saddle's energy from the gas, in eV", "methods_and_checks": [{"for": ["BCl₃", "Cl₂", "HF"], "about": "Plane-wave PAW DFT on slabs in the DFT code, with no zero-point terms. A learned potential proposed the structures, r²SCAN+rVV10 converged them, and any other method is a single point on those. For five abstractions of H from silanes and germane by H or Br atoms in the gas, whose measured activation energies are 0.03 to 0.22 eV, r²SCAN+rVV10 and HSE06-D3(BJ) gave no barrier, and CCSD(T) on r²SCAN+rVV10's paths was 67% too low, so all missed our mark. RPBE has no dispersion term, so can put a state that dispersion binds, as it does a large adsorbed molecule, far too high. The methods' agreement is therefore also counted without it."}, {"for": ["CCl₄", "CF₄", "CHF₃", "CH₃F", "COF₂", "ClF₃", "C₂F₆", "F₂", "HBr", "IF₅", "PF₅", "SF₆"], "about": "Plane-wave PAW DFT on slabs in the DFT code, with no zero-point terms. A learned potential proposed the structures, r²SCAN+rVV10 converged them, and any other method is a single point on those. For five abstractions of H from silanes and germane by H or Br atoms in the gas, whose measured activation energies are 0.03 to 0.22 eV, r²SCAN+rVV10 and HSE06-D3(BJ) gave no barrier, and CCSD(T) on r²SCAN+rVV10's paths was 67% too low, so all missed our mark. RPBE has no dispersion term, so can put a state that dispersion binds, as it does a large adsorbed molecule, far too high. The methods' agreement is therefore also counted without it. A value “on a cluster” is a hybrid's on the slab, corrected to the named method on a cluster that is cut from it, and so isn't independent of that hybrid's."}], "members": [{"member": "BCl₃", "note": "No path was found."}, {"member": "CCl₄", "note": "A path with no barrier was found."}, {"member": "CF₄", "note": "Its own record lists a doubt.", "r²SCAN+rVV10": 0.94, "HSE06-D3(BJ)": 1.28, "rev-vdW-DF2": 0.79, "RPBE": 1.19, "ωB97M-V on a cluster": 1.38}, {"member": "CHF₃", "note": "Its own record lists a doubt. One of its states has partly filled levels, and so no true spin state.", "r²SCAN+rVV10": 0.63, "HSE06-D3(BJ)": 0.93, "rev-vdW-DF2": 0.53, "RPBE": 1.12}, {"member": "CH₃F", "note": "Its own record lists a doubt. One of its states has partly filled levels, and so no true spin state.", "r²SCAN+rVV10": 0.21, "HSE06-D3(BJ)": 0.45, "rev-vdW-DF2": 0.1, "RPBE": 0.63}, {"member": "COF₂", "note": "Its own record lists a doubt.", "r²SCAN+rVV10": 0.82, "HSE06-D3(BJ)": 1.18, "rev-vdW-DF2": 0.7, "RPBE": 1.27, "ωB97M-V on a cluster": 1.26}, {"member": "ClF₃", "note": "A path with no barrier was found."}, {"member": "Cl₂", "note": "A path with no barrier was found."}, {"member": "C₂F₆", "note": "Its own record lists a doubt.", "r²SCAN+rVV10": 0.73, "HSE06-D3(BJ)": 1.09, "rev-vdW-DF2": 0.63, "RPBE": 1.21, "ωB97M-V on a cluster": 1.19}, {"member": "F₂", "note": "A path with no barrier was found."}, {"member": "HBr", "note": "Its own record lists a doubt.", "r²SCAN+rVV10": 0.33, "CCSD(T) on a cluster": 0.54, "HSE06-D3(BJ)": 0.39, "rev-vdW-DF2": 0.41, "RPBE": 0.73, "ωB97M-V on a cluster": 0.53}, {"member": "HF", "note": "No path was found."}, {"member": "IF₅", "note": "Its own record lists a doubt.", "r²SCAN+rVV10": -0.28, "HSE06-D3(BJ)": -0.14, "rev-vdW-DF2": -0.35, "RPBE": 0.34, "ωB97M-V on a cluster": 0.01}, {"member": "PF₅", "note": "Its own record lists a doubt. One of its states has partly filled levels, and so no true spin state.", "r²SCAN+rVV10": 0.32, "HSE06-D3(BJ)": 0.48, "rev-vdW-DF2": 0.32, "RPBE": 1.09}, {"member": "SF₆", "note": "Its own record lists a doubt.", "r²SCAN+rVV10": 0.23, "CCSD(T) on a cluster": 0.79, "HSE06-D3(BJ)": 0.45, "rev-vdW-DF2": 0.02, "RPBE": 0.36, "ωB97M-V on a cluster": 0.6}], "agreement": {"margin": 0.03, "all methods but RPBE and ωB97M-V on a cluster and CCSD(T) on a cluster": {"on_each_member's_sign": {"agree": 8, "disagree": 0, "too_close_to_tell": 1}, "on_each_pair's_order": {"agree": 30, "disagree": 3, "too_close_to_tell": 3}}, "all methods": {"on_each_member's_sign": {"agree": 7, "disagree": 1, "too_close_to_tell": 1}, "on_each_pair's_order": {"agree": 26, "disagree": 4, "too_close_to_tell": 6}}, "HSE06-D3(BJ) against r²SCAN+rVV10": {"on_each_member's_sign": {"agree": 9, "disagree": 0}, "on_each_pair's_order": {"agree": 30, "disagree": 2, "too_close_to_tell": 4}, "mean_difference": 0.242, "mean_absolute_difference_as_percent_of_the_mean_size": 48.6, "mean_absolute_difference_in_changes_between_members_as_percent_of_their_mean_size": 28.7}, "rev-vdW-DF2 against r²SCAN+rVV10": {"on_each_member's_sign": {"agree": 8, "disagree": 0, "too_close_to_tell": 1}, "on_each_pair's_order": {"agree": 34, "disagree": 0, "too_close_to_tell": 2}, "mean_difference": -0.0867, "mean_absolute_difference_as_percent_of_the_mean_size": 20.9, "mean_absolute_difference_in_changes_between_members_as_percent_of_their_mean_size": 21.4}, "RPBE against r²SCAN+rVV10": {"on_each_member's_sign": {"agree": 8, "disagree": 1}, "on_each_pair's_order": {"agree": 30, "disagree": 1, "too_close_to_tell": 5}, "mean_difference": 0.446, "mean_absolute_difference_as_percent_of_the_mean_size": 89.3, "mean_absolute_difference_in_changes_between_members_as_percent_of_their_mean_size": 48.8}, "ωB97M-V on a cluster against r²SCAN+rVV10": {"on_each_member's_sign": {"agree": 5, "disagree": 0, "too_close_to_tell": 1}, "on_each_pair's_order": {"agree": 14, "disagree": 1}, "mean_difference": 0.367, "mean_absolute_difference_as_percent_of_the_mean_size": 66.1, "mean_absolute_difference_in_changes_between_members_as_percent_of_their_mean_size": 22.0}, "CCSD(T) on a cluster against r²SCAN+rVV10": {"on_each_member's_sign": {"agree": 2, "disagree": 0}, "on_each_pair's_order": {"agree": 0, "disagree": 1}, "mean_difference": 0.385, "mean_absolute_difference_as_percent_of_the_mean_size": 137.5, "mean_absolute_difference_in_changes_between_members_as_percent_of_their_mean_size": 350.0}}}, {"quantity": "the reaction energy, in eV", "methods_and_checks": [{"for": ["BCl₃", "Cl₂", "HF"], "about": "Plane-wave PAW DFT on slabs in the DFT code, with no zero-point terms. A learned potential proposed the structures, r²SCAN+rVV10 converged them, and any other method is a single point on those. For five abstractions of H from silanes and germane by H or Br atoms in the gas, whose measured activation energies are 0.03 to 0.22 eV, r²SCAN+rVV10 and HSE06-D3(BJ) gave no barrier, and CCSD(T) on r²SCAN+rVV10's paths was 67% too low, so all missed our mark. RPBE has no dispersion term, so can put a state that dispersion binds, as it does a large adsorbed molecule, far too high. The methods' agreement is therefore also counted without it."}, {"for": ["CCl₄", "CF₄", "CHF₃", "CH₃F", "COF₂", "ClF₃", "C₂F₆", "F₂", "HBr", "IF₅", "PF₅", "SF₆"], "about": "Plane-wave PAW DFT on slabs in the DFT code, with no zero-point terms. A learned potential proposed the structures, r²SCAN+rVV10 converged them, and any other method is a single point on those. For five abstractions of H from silanes and germane by H or Br atoms in the gas, whose measured activation energies are 0.03 to 0.22 eV, r²SCAN+rVV10 and HSE06-D3(BJ) gave no barrier, and CCSD(T) on r²SCAN+rVV10's paths was 67% too low, so all missed our mark. RPBE has no dispersion term, so can put a state that dispersion binds, as it does a large adsorbed molecule, far too high. The methods' agreement is therefore also counted without it. A value “on a cluster” is a hybrid's on the slab, corrected to the named method on a cluster that is cut from it, and so isn't independent of that hybrid's."}], "members": [{"member": "BCl₃", "note": "Its own record lists a doubt.", "r²SCAN+rVV10": 0.89, "HSE06-D3(BJ)": 0.95, "rev-vdW-DF2": 0.96, "RPBE": 1.03}, {"member": "CCl₄", "note": "Its own record lists a doubt.", "r²SCAN+rVV10": -1.36, "CCSD(T) on a cluster": -1.21, "HSE06-D3(BJ)": -1.31, "rev-vdW-DF2": -1.16, "RPBE": -1.19, "ωB97M-V on a cluster": -1.28}, {"member": "CF₄", "note": "Its own record lists a doubt.", "r²SCAN+rVV10": -0.19, "CCSD(T) on a cluster": -0.11, "HSE06-D3(BJ)": -0.04, "rev-vdW-DF2": -0.15, "RPBE": -0.18, "ωB97M-V on a cluster": -0.1}, {"member": "CHF₃", "note": "Its own record lists a doubt. One of its states has partly filled levels, and so no true spin state.", "r²SCAN+rVV10": -0.28, "CCSD(T) on a cluster": -0.21, "HSE06-D3(BJ)": -0.12, "rev-vdW-DF2": -0.19, "RPBE": -0.19, "ωB97M-V on a cluster": -0.22}, {"member": "CH₃F", "note": "Its own record lists a doubt. One of its states has partly filled levels, and so no true spin state.", "r²SCAN+rVV10": -0.95, "CCSD(T) on a cluster": -0.88, "HSE06-D3(BJ)": -0.7, "rev-vdW-DF2": -0.68, "RPBE": -0.65, "ωB97M-V on a cluster": -0.85}, {"member": "COF₂", "note": "Its own record lists a doubt.", "r²SCAN+rVV10": -0.41, "CCSD(T) on a cluster": -0.47, "HSE06-D3(BJ)": -0.25, "rev-vdW-DF2": -0.38, "RPBE": -0.36, "ωB97M-V on a cluster": -0.42}, {"member": "ClF₃", "note": "Its own record lists a doubt.", "r²SCAN+rVV10": -3.61, "HSE06-D3(BJ)": -3.55, "rev-vdW-DF2": -3.5, "RPBE": -3.48, "ωB97M-V on a cluster": -3.71}, {"member": "Cl₂", "note": "Its own record lists a doubt.", "r²SCAN+rVV10": -1.58, "HSE06-D3(BJ)": -1.56, "rev-vdW-DF2": -1.35, "RPBE": -1.23}, {"member": "C₂F₆", "note": "Its own record lists a doubt.", "r²SCAN+rVV10": -0.38, "CCSD(T) on a cluster": -0.31, "HSE06-D3(BJ)": -0.27, "rev-vdW-DF2": -0.33, "RPBE": -0.38, "ωB97M-V on a cluster": -0.33}, {"member": "F₂", "note": "Its own record lists a doubt.", "r²SCAN+rVV10": -4.04, "CCSD(T) on a cluster": -4.19, "HSE06-D3(BJ)": -4.05, "rev-vdW-DF2": -3.56, "RPBE": -3.53, "ωB97M-V on a cluster": -4.23}, {"member": "HBr", "note": "Its own record lists a doubt.", "r²SCAN+rVV10": 0.33, "CCSD(T) on a cluster": 0.3, "HSE06-D3(BJ)": 0.25, "rev-vdW-DF2": 0.46, "RPBE": 0.62, "ωB97M-V on a cluster": 0.23}, {"member": "HF", "note": "Its own record lists a doubt.", "r²SCAN+rVV10": 0.24, "HSE06-D3(BJ)": 0.35, "rev-vdW-DF2": 0.4, "RPBE": 0.48}, {"member": "IF₅", "note": "Its own record lists a doubt.", "r²SCAN+rVV10": -1.67, "CCSD(T) on a cluster": -1.6, "HSE06-D3(BJ)": -1.69, "rev-vdW-DF2": -1.87, "RPBE": -1.91, "ωB97M-V on a cluster": -1.78}, {"member": "PF₅", "note": "Its own record lists a doubt. One of its states has partly filled levels, and so no true spin state.", "r²SCAN+rVV10": -0.12, "CCSD(T) on a cluster": 0.05, "HSE06-D3(BJ)": -0.05, "rev-vdW-DF2": -0.27, "RPBE": -0.35, "ωB97M-V on a cluster": -0.09}, {"member": "SF₆", "note": "Its own record lists a doubt.", "r²SCAN+rVV10": -1.35, "CCSD(T) on a cluster": -1.14, "HSE06-D3(BJ)": -1.23, "rev-vdW-DF2": -1.52, "RPBE": -1.64, "ωB97M-V on a cluster": -1.28}], "agreement": {"margin": 0.03, "all methods but RPBE and CCSD(T) on a cluster and ωB97M-V on a cluster": {"on_each_member's_sign": {"agree": 15, "disagree": 0}, "on_each_pair's_order": {"agree": 99, "disagree": 5, "too_close_to_tell": 1}}, "all methods": {"on_each_member's_sign": {"agree": 14, "disagree": 1}, "on_each_pair's_order": {"agree": 96, "disagree": 5, "too_close_to_tell": 4}}, "HSE06-D3(BJ) against r²SCAN+rVV10": {"on_each_member's_sign": {"agree": 15, "disagree": 0}, "on_each_pair's_order": {"agree": 101, "disagree": 1, "too_close_to_tell": 3}, "mean_difference": 0.0807, "mean_absolute_difference_as_percent_of_the_mean_size": 8.2, "mean_absolute_difference_in_changes_between_members_as_percent_of_their_mean_size": 6.4}, "rev-vdW-DF2 against r²SCAN+rVV10": {"on_each_member's_sign": {"agree": 15, "disagree": 0}, "on_each_pair's_order": {"agree": 100, "disagree": 3, "too_close_to_tell": 2}, "mean_difference": 0.0893, "mean_absolute_difference_as_percent_of_the_mean_size": 13.7, "mean_absolute_difference_in_changes_between_members_as_percent_of_their_mean_size": 13.2}, "RPBE against r²SCAN+rVV10": {"on_each_member's_sign": {"agree": 15, "disagree": 0}, "on_each_pair's_order": {"agree": 97, "disagree": 3, "too_close_to_tell": 5}, "mean_difference": 0.101, "mean_absolute_difference_as_percent_of_the_mean_size": 17.5, "mean_absolute_difference_in_changes_between_members_as_percent_of_their_mean_size": 17.5}, "ωB97M-V on a cluster against r²SCAN+rVV10": {"on_each_member's_sign": {"agree": 12, "disagree": 0}, "on_each_pair's_order": {"agree": 63, "disagree": 0, "too_close_to_tell": 3}, "mean_difference": -0.0025, "mean_absolute_difference_as_percent_of_the_mean_size": 6.7, "mean_absolute_difference_in_changes_between_members_as_percent_of_their_mean_size": 7.4}, "CCSD(T) on a cluster against r²SCAN+rVV10": {"on_each_member's_sign": {"agree": 10, "disagree": 1}, "on_each_pair's_order": {"agree": 53, "disagree": 0, "too_close_to_tell": 2}, "mean_difference": 0.0591, "mean_absolute_difference_as_percent_of_the_mean_size": 10.2, "mean_absolute_difference_in_changes_between_members_as_percent_of_their_mean_size": 9.6}}}, {"quantity": "the adsorption energy, in eV", "methods_and_checks": [{"for": ["CCl₄", "CF₄", "CHF₃", "CH₃F", "COF₂", "ClF₃", "C₂F₆", "HBr", "IF₅", "PF₅", "SF₆"], "about": "Plane-wave PAW DFT on slabs in the DFT code, with no zero-point terms. A learned potential proposed the structures, r²SCAN+rVV10 converged them, and any other method is a single point on those. For five abstractions of H from silanes and germane by H or Br atoms in the gas, whose measured activation energies are 0.03 to 0.22 eV, r²SCAN+rVV10 and HSE06-D3(BJ) gave no barrier, and CCSD(T) on r²SCAN+rVV10's paths was 67% too low, so all missed our mark. RPBE has no dispersion term, so can put a state that dispersion binds, as it does a large adsorbed molecule, far too high. The methods' agreement is therefore also counted without it. A value “on a cluster” is a hybrid's on the slab, corrected to the named method on a cluster that is cut from it, and so isn't independent of that hybrid's."}, {"for": ["Cl₂"], "about": "Plane-wave PAW DFT on slabs in the DFT code, with no zero-point terms. A learned potential proposed the structures, r²SCAN+rVV10 converged them, and any other method is a single point on those. For five abstractions of H from silanes and germane by H or Br atoms in the gas, whose measured activation energies are 0.03 to 0.22 eV, r²SCAN+rVV10 and HSE06-D3(BJ) gave no barrier, and CCSD(T) on r²SCAN+rVV10's paths was 67% too low, so all missed our mark. RPBE has no dispersion term, so can put a state that dispersion binds, as it does a large adsorbed molecule, far too high. The methods' agreement is therefore also counted without it."}], "members": [{"member": "CCl₄", "note": "Its own record lists a doubt.", "r²SCAN+rVV10": -0.43, "CCSD(T) on a cluster": -0.41, "HSE06-D3(BJ)": -0.48, "rev-vdW-DF2": -0.4, "RPBE": 0.27, "ωB97M-V on a cluster": -0.44}, {"member": "CF₄", "note": "Its own record lists a doubt.", "r²SCAN+rVV10": -0.26, "CCSD(T) on a cluster": -0.15, "HSE06-D3(BJ)": -0.16, "rev-vdW-DF2": -0.18, "RPBE": 0.2, "ωB97M-V on a cluster": -0.16}, {"member": "CHF₃", "note": "Its own record lists a doubt. One of its states has partly filled levels, and so no true spin state.", "r²SCAN+rVV10": -0.33, "CCSD(T) on a cluster": -0.22, "HSE06-D3(BJ)": -0.23, "rev-vdW-DF2": -0.25, "RPBE": 0.18, "ωB97M-V on a cluster": -0.23}, {"member": "CH₃F", "note": "Its own record lists a doubt. One of its states has partly filled levels, and so no true spin state.", "r²SCAN+rVV10": -0.46, "CCSD(T) on a cluster": -0.38, "HSE06-D3(BJ)": -0.38, "rev-vdW-DF2": -0.4, "RPBE": 0.06, "ωB97M-V on a cluster": -0.39}, {"member": "COF₂", "note": "Its own record lists a doubt.", "r²SCAN+rVV10": -0.43, "CCSD(T) on a cluster": -0.35, "HSE06-D3(BJ)": -0.36, "rev-vdW-DF2": -0.34, "RPBE": 0.15, "ωB97M-V on a cluster": -0.35}, {"member": "ClF₃", "note": "Its own record lists a doubt.", "r²SCAN+rVV10": -0.55, "HSE06-D3(BJ)": -0.43, "rev-vdW-DF2": -0.47, "RPBE": 0.1, "ωB97M-V on a cluster": -0.45}, {"member": "Cl₂", "note": "Its own record lists a doubt.", "r²SCAN+rVV10": -0.3, "HSE06-D3(BJ)": -0.33, "rev-vdW-DF2": -0.28, "RPBE": 0.1}, {"member": "C₂F₆", "note": "Its own record lists a doubt.", "r²SCAN+rVV10": -0.34, "CCSD(T) on a cluster": -0.2, "HSE06-D3(BJ)": -0.21, "rev-vdW-DF2": -0.24, "RPBE": 0.26, "ωB97M-V on a cluster": -0.21}, {"member": "HBr", "note": "Its own record lists a doubt.", "r²SCAN+rVV10": -0.3, "CCSD(T) on a cluster": -0.29, "HSE06-D3(BJ)": -0.34, "rev-vdW-DF2": -0.27, "RPBE": 0.12, "ωB97M-V on a cluster": -0.31}, {"member": "IF₅", "note": "Its own record lists a doubt.", "r²SCAN+rVV10": -0.57, "CCSD(T) on a cluster": -0.49, "HSE06-D3(BJ)": -0.52, "rev-vdW-DF2": -0.46, "RPBE": 0.17, "ωB97M-V on a cluster": -0.51}, {"member": "PF₅", "note": "Its own record lists a doubt. One of its states has partly filled levels, and so no true spin state.", "r²SCAN+rVV10": -0.34, "CCSD(T) on a cluster": -0.26, "HSE06-D3(BJ)": -0.3, "rev-vdW-DF2": -0.25, "RPBE": 0.25, "ωB97M-V on a cluster": -0.28}, {"member": "SF₆", "note": "Its own record lists a doubt.", "r²SCAN+rVV10": -0.31, "CCSD(T) on a cluster": -0.22, "HSE06-D3(BJ)": -0.24, "rev-vdW-DF2": -0.22, "RPBE": 0.23, "ωB97M-V on a cluster": -0.23}], "agreement": {"margin": 0.03, "all methods but CCSD(T) on a cluster and RPBE and ωB97M-V on a cluster": {"on_each_member's_sign": {"agree": 12, "disagree": 0}, "on_each_pair's_order": {"agree": 44, "disagree": 4, "too_close_to_tell": 18}}, "all methods": {"on_each_member's_sign": {"agree": 0, "disagree": 12}, "on_each_pair's_order": {"agree": 23, "disagree": 21, "too_close_to_tell": 22}}, "HSE06-D3(BJ) against r²SCAN+rVV10": {"on_each_member's_sign": {"agree": 12, "disagree": 0}, "on_each_pair's_order": {"agree": 44, "disagree": 4, "too_close_to_tell": 18}, "mean_difference": 0.0533, "mean_absolute_difference_as_percent_of_the_mean_size": 19.0, "mean_absolute_difference_in_changes_between_members_as_percent_of_their_mean_size": 61.5}, "rev-vdW-DF2 against r²SCAN+rVV10": {"on_each_member's_sign": {"agree": 12, "disagree": 0}, "on_each_pair's_order": {"agree": 47, "disagree": 1, "too_close_to_tell": 18}, "mean_difference": 0.0717, "mean_absolute_difference_as_percent_of_the_mean_size": 18.6, "mean_absolute_difference_in_changes_between_members_as_percent_of_their_mean_size": 28.9}, "RPBE against r²SCAN+rVV10": {"on_each_member's_sign": {"agree": 0, "disagree": 12}, "on_each_pair's_order": {"agree": 24, "disagree": 16, "too_close_to_tell": 26}, "mean_difference": 0.559, "mean_absolute_difference_as_percent_of_the_mean_size": 145.2, "mean_absolute_difference_in_changes_between_members_as_percent_of_their_mean_size": 107.9}, "ωB97M-V on a cluster against r²SCAN+rVV10": {"on_each_member's_sign": {"agree": 11, "disagree": 0}, "on_each_pair's_order": {"agree": 40, "disagree": 1, "too_close_to_tell": 14}, "mean_difference": 0.0691, "mean_absolute_difference_as_percent_of_the_mean_size": 18.5, "mean_absolute_difference_in_changes_between_members_as_percent_of_their_mean_size": 41.0}, "CCSD(T) on a cluster against r²SCAN+rVV10": {"on_each_member's_sign": {"agree": 10, "disagree": 0}, "on_each_pair's_order": {"agree": 32, "disagree": 1, "too_close_to_tell": 12}, "mean_difference": 0.08, "mean_absolute_difference_as_percent_of_the_mean_size": 21.2, "mean_absolute_difference_in_changes_between_members_as_percent_of_their_mean_size": 41.2}}}]}